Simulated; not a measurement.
{"formula": "KTl2Sb", "space_group": "Cmcm", "property": "relaxed structure and formation energy", "method": {"name": "r²SCAN+rVV10", "program": "dft"}, "notes": ["The values with spin–orbit coupling rest on a further run, with no atom moved. All the others leave it out.", "The hull is built from a list of measured and predicted phases of these elements, in the same method. Most of those were relaxed by a learned potential and then loosely by DFT, which in a few left the potential's cell as it was.", "Without spin–orbit coupling, which lowers free atoms of Tl, Pb, Bi and Po, the cohesive energy is too high.", "The states at the Fermi level are averaged over about 0.1 eV.", "The formation energy is relative to bcc K, hcp Tl and rhombohedral Sb."], "caution": "Some of these results are doubtful; see the notes after them.", "values": {"formation_energy_eV_per_atom": -0.263, "energy_above_hull_meV_per_atom": 20, "cohesive_energy_eV_per_atom": 2.37, "band_gap_eV": 0.0, "states_at_fermi_level_per_eV_per_atom": 0.19, "unenhanced_sommerfeld_coefficient_mJ_per_K2_per_mol_of_atoms": 0.45, "density_g_per_cm3": 7.01, "volume_Å3_per_atom": 33.71, "magnetic_order": "none", "formation_energy_with_spin_orbit_eV_per_atom": -0.263, "band_gap_with_spin_orbit_eV": 0.0, "states_at_fermi_level_with_spin_orbit_per_eV_per_atom": 0.19, "dimensions_of_bonding": 3, "is_polar": false, "nearest_neighbours_Å": {"Tl–Sb": 3.19, "K–Sb": 3.53}, "neighbours": {"K": "3 Sb (1 at 3.53 and 2 at 3.57 Å) and 10 Tl (4 at 3.70, 4 at 3.95 and 2 at 4.09 Å)", "Tl": "3 Sb (2 at 3.19 and 1 at 3.28 Å), 4 Tl (1 at 3.43, 1 at 3.70 and 2 at 3.83 Å) and 5 K (2 at 3.70, 2 at 3.95 and 1 at 4.09 Å)", "Sb": "6 Tl (4 at 3.19 and 2 at 3.28 Å) and 3 K (1 at 3.53 and 2 at 3.57 Å)"}, "lowest_mixture_of_other_formulas": [{"formula": "KSb", "space_group": "P2_1/c", "share_of_atoms": 0.5, "formation_energy_eV_per_atom": -0.567, "structure_is_from": "the Materials Project"}, {"formula": "Tl", "share_of_atoms": 0.5}], "energy_above_that_mixture_meV_per_atom": 20}, "structure": {"cell": {"a": 4.795, "b": 12.356, "c": 9.104}, "sites": [["K", "4c", 0, 0.0706, 0.25], ["Tl", "8f", 0, 0.3657, 0.0467], ["Sb", "4c", 0, 0.7848, 0.25]], "relaxed_in": "r²SCAN+rVV10", "before_relaxation": {"source": "a calculated one from the Open Quantum Materials Database", "space_group": "Cmcm", "cell": {"a": 4.946, "b": 12.5, "c": 9.3}, "sites": [["K", "4c", 0, 0.0726, 0.25], ["Tl", "8f", 0, 0.3643, 0.0479], ["Sb", "4c", 0, 0.7861, 0.25]]}}, "notes_on_the_results": {"notes": ["DFT reaches this structure both by itself and after a learned potential has taken the relaxation's first steps. No distortion of lower symmetry was looked for, except any that an order of spins or orbitals brings, so the crystal may be unstable against one.", "Learned potentials relaxed some other structures of this formula and put them higher, and DFT didn't calculate them, so one may still be lower.", "No moments survive from a start with parallel spins.", "Its electrons could fill whole bands, but these overlap the next by at least 1.00 eV."], "on_the_method": {"known_error": "On compounds with a large volume per atom in our tests, it missed measured formation enthalpies by 0.06 eV per atom and volumes by 1.7% on average. Its competing phases and elements may have used any of our builds. Put on one zero, their energies agreed within 0.13 meV per atom in nine of ten, but about one magnetic run in fifty ended in another state."}}, "run_times": {"relaxation_and_ground_state": ["The learned potential PET-MAD, first guess at the structure, which DFT may not use (8 atoms): 10 s on 4 vCPUs (AMD EPYC).", "r²SCAN+rVV10 single point, 4 runs (8 atoms): from 13 s (45 k-points, spin-polarised) to 19 s (120 k-points, spin-polarised, light settings) on 4 vCPUs (Intel Xeon), summing to 62 s.", "r²SCAN+rVV10 single point (8 atoms, 384 k-points): 13 s on 16 vCPUs (Intel Xeon).", "r²SCAN+rVV10 relaxation, 3 runs (8 atoms): from 6 s (72 k-points, 4 steps) to 17 s (144 k-points, 9 steps) on 16 vCPUs (Intel Xeon), summing to 30 s.", "r²SCAN+rVV10 single point with band energies (8 atoms, 240 k-points, bands at 160 k-points): 14 s on 16 vCPUs (Intel Xeon).", "r²SCAN+rVV10 single point with density of states (8 atoms, 108 k-points, 864-point k-mesh for the density of states): 8 s on 16 vCPUs (Intel Xeon).", "r²SCAN+rVV10+SOC single point with density of states (8 atoms, 108 k-points, 864-point k-mesh for the density of states): 50 s on 16 vCPUs (Intel Xeon).", "Together these used 35 vCPU-minutes."]}}